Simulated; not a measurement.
{"series": "Core levels of the products of the adsorption of the compounds MF3 on Si(100)-(2×1), with one Cl on each dimer atom", "what_changes": "the central atom M", "about": "These values are gathered from the members' own records, and the series may have further members that aren't given here. A pair of members is compared in the methods that have both. The methods disagree on it if two put it in opposite orders, each by more than any stated margin, and it's otherwise too close to tell if one is within that margin. Signs are counted likewise. A percentage is null where the mean size is within the margin. Agreement between methods doesn't show that they're right.", "quantities": [{"quantity": "F 1s binding energy from the clean face's vacuum level, in eV", "methods_and_checks": ["Plane-wave PAW DFT in VASP 6.6.1, as the difference of total energies with and without a core hole, corrected on a surface for the hole's periodic images. Each functional takes the same structure, which r²SCAN+rVV10 in our DFT code relaxed, mostly from a learned potential's proposal. Each element's binding energies are tied to one measured line, so the functionals' agreement on their size shows little, and it's their changes between members that test them. The runs have a frozen core, and on our test molecules r²SCAN's 2p shifts of Al, Si, P and S were on average 6 to 7% larger than all-electron PySCF's, by up to 0.6 eV, and some metals' were off by as large a share or more. A small shift whose initial- and final-state parts nearly cancel can be off by a larger one. A member with unlike atoms of an element gives the sort that its note names. Unless the quantity names an element, that atom can be of another element from one member to the next, as the one that binds comes first. Outside metals each face has its own zero, its vacuum level, so a change of binding energy between faces includes that of their potentials, and spectra wouldn't show it as it stands. Members can differ in their site and coverage, and their own records have the known errors."], "members": [{"member": "NF3", "note": "1s of F, bonded to Si of the surface; the mean of 2 at 691.83 and 1 at 691.37 in r²SCAN", "r²SCAN": 691.67, "HSE06": 691.61, "PBEsol": 691.53}, {"member": "ClF3", "note": "1s of F, bonded to Si of the surface", "r²SCAN": 691.78, "HSE06": 691.72, "PBEsol": 691.65}], "agreement": {"margin": 0.1, "all methods": {"on_each_member's_sign": {"agree": 2, "disagree": 0}, "on_each_pair's_order": {"agree": 1, "disagree": 0}}, "HSE06 against r²SCAN": {"on_each_member's_sign": {"agree": 2, "disagree": 0}, "on_each_pair's_order": {"agree": 1, "disagree": 0}, "mean_difference": -0.06, "mean_absolute_difference_as_percent_of_the_mean_size": 0.0, "mean_absolute_difference_in_changes_between_members_as_percent_of_their_mean_size": 0.0}, "PBEsol against r²SCAN": {"on_each_member's_sign": {"agree": 2, "disagree": 0}, "on_each_pair's_order": {"agree": 1, "disagree": 0}, "mean_difference": -0.135, "mean_absolute_difference_as_percent_of_the_mean_size": 0.0, "mean_absolute_difference_in_changes_between_members_as_percent_of_their_mean_size": 9.1}}}, {"quantity": "shift of the named atom's line from the free molecule's, in eV", "methods_and_checks": ["Plane-wave PAW DFT in VASP 6.6.1, as the difference of total energies with and without a core hole, corrected on a surface for the hole's periodic images. Each functional takes the same structure, which r²SCAN+rVV10 in our DFT code relaxed, mostly from a learned potential's proposal. Each element's binding energies are tied to one measured line, so the functionals' agreement on their size shows little, and it's their changes between members that test them. The runs have a frozen core, and on our test molecules r²SCAN's 2p shifts of Al, Si, P and S were on average 6 to 7% larger than all-electron PySCF's, by up to 0.6 eV, and some metals' were off by as large a share or more. A small shift whose initial- and final-state parts nearly cancel can be off by a larger one. A member with unlike atoms of an element gives the sort that its note names. Unless the quantity names an element, that atom can be of another element from one member to the next, as the one that binds comes first. Outside metals each face has its own zero, its vacuum level, so a change of binding energy between faces includes that of their potentials, and spectra wouldn't show it as it stands. Members can differ in their site and coverage, and their own records have the known errors."], "members": [{"member": "NF3", "note": "1s of F, bonded to Si of the surface; the mean of 2 at -2.97 and 1 at -3.43 in r²SCAN; counted from free NF3's F bonded to N", "r²SCAN": -3.12, "HSE06": -3.24, "PBEsol": -3.24}, {"member": "ClF3", "note": "2p3/2 of Cl, bonded to Si of the surface; counted from free ClF3's Cl bonded to 3 F", "r²SCAN": -8.56, "HSE06": -8.88, "PBEsol": -8.41}], "agreement": {"margin": 0.1, "all methods": {"on_each_member's_sign": {"agree": 2, "disagree": 0}, "on_each_pair's_order": {"agree": 1, "disagree": 0}}, "HSE06 against r²SCAN": {"on_each_member's_sign": {"agree": 2, "disagree": 0}, "on_each_pair's_order": {"agree": 1, "disagree": 0}, "mean_difference": -0.22, "mean_absolute_difference_as_percent_of_the_mean_size": 3.8, "mean_absolute_difference_in_changes_between_members_as_percent_of_their_mean_size": 3.7}, "PBEsol against r²SCAN": {"on_each_member's_sign": {"agree": 2, "disagree": 0}, "on_each_pair's_order": {"agree": 1, "disagree": 0}, "mean_difference": 0.015, "mean_absolute_difference_as_percent_of_the_mean_size": 2.3, "mean_absolute_difference_in_changes_between_members_as_percent_of_their_mean_size": 5.0}}}, {"quantity": "shift from the substrate's own line, of a surface atom that the species has changed, in eV", "methods_and_checks": ["Plane-wave PAW DFT in VASP 6.6.1, as the difference of total energies with and without a core hole, corrected on a surface for the hole's periodic images. Each functional takes the same structure, which r²SCAN+rVV10 in our DFT code relaxed, mostly from a learned potential's proposal. Each element's binding energies are tied to one measured line, so the functionals' agreement on their size shows little, and it's their changes between members that test them. The runs have a frozen core, and on our test molecules r²SCAN's 2p shifts of Al, Si, P and S were on average 6 to 7% larger than all-electron PySCF's, by up to 0.6 eV, and some metals' were off by as large a share or more. A small shift whose initial- and final-state parts nearly cancel can be off by a larger one. A member with unlike atoms of an element gives the sort that its note names. Unless the quantity names an element, that atom can be of another element from one member to the next, as the one that binds comes first. Outside metals each face has its own zero, its vacuum level, so a change of binding energy between faces includes that of their potentials, and spectra wouldn't show it as it stands. Members can differ in their site and coverage, and their own records have the known errors."], "members": [{"member": "NF3", "note": "2p3/2 of surface Si bonded to Cl and Si, and to 2 F of the species", "r²SCAN": 3.26, "HSE06": 3.22, "PBEsol": 2.94}, {"member": "ClF3", "note": "2p3/2 of surface Si bonded to Cl and Si, and to 2 F of the species", "r²SCAN": 3.26, "HSE06": 3.23, "PBEsol": 2.94}], "agreement": {"margin": 0.1, "all methods": {"on_each_member's_sign": {"agree": 2, "disagree": 0}, "on_each_pair's_order": {"agree": 0, "disagree": 0, "too_close_to_tell": 1}}, "HSE06 against r²SCAN": {"on_each_member's_sign": {"agree": 2, "disagree": 0}, "on_each_pair's_order": {"agree": 0, "disagree": 0, "too_close_to_tell": 1}, "mean_difference": -0.035, "mean_absolute_difference_as_percent_of_the_mean_size": 1.1, "mean_absolute_difference_in_changes_between_members_as_percent_of_their_mean_size": null}, "PBEsol against r²SCAN": {"on_each_member's_sign": {"agree": 2, "disagree": 0}, "on_each_pair's_order": {"agree": 0, "disagree": 0, "too_close_to_tell": 1}, "mean_difference": -0.32, "mean_absolute_difference_as_percent_of_the_mean_size": 9.8, "mean_absolute_difference_in_changes_between_members_as_percent_of_their_mean_size": null}}}]}